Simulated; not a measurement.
{"fragment": "CH3NC(CH3)NCH2", "formula": "C4H8N2", "covered_by": "B*, 32 in the cell, or 23.6 a nm²", "face": "Ru(10-15)", "about": "Part of a network of reactions for the thermal atomic layer deposition of Ru on itself. The slab was cut from the crystal at rev-vdW-DF2's lattice (a = 2.711, c = 4.276 Å), and is 7.2 Å thick, with its lowest 50% of atoms held. It has narrow (0001) terraces, between steps of both close-packed sorts. In rev-vdW-DF2's tests of this slab with Cl, CO and an adatom, a finer k-mesh than the energies' moved an energy of adsorption by up to 0.01 eV (0.6%), a wider cell (where the site was the same) by 0.01 eV (0.6%), and more held layers by 0.13 eV (7.0%), where the percentages are of those energies' mean size.", "method": "Plane-wave PAW DFT in our DFT code. rev-vdW-DF2 made the structures and vibrations, from starts that learned potentials proposed, and r²SCAN+rVV10, optB88-vdW and RPBE are single points on those structures. optB88-vdW is close kin to rev-vdW-DF2, so their agreement shows little. RPBE has no dispersion, so it binds large fragments too weakly, to the slab and to each other. A star marks what is adsorbed. Energies are electronic, with no zero-point energy unless they say so. PET-MAD ran with D3 dispersion. The slab is Ru80, with its lowest 40 atoms held, in a cell of 1.35 nm² by 27.5 Å, with a dipole correction. Its k-mesh is 2×2 shifted for structures and 3×3 for energies, which are extrapolated from a Gaussian smearing of 0.2 eV. Each energy had a search for lower electronic states. rev-vdW-DF2's also tested for a magnet, and the other methods have spin only where it found one. In a bond or a structure the slab's atoms are marked (s) and the layer's (l), and z is from the slab's highest atom under the layer alone. Atoms count as bonded within 1.22 times the sum of their covalent radii plus 0.1 Å, and hollows of different stacking aren't told apart. Wavenumbers are with the slab held still, so by the reduced mass the stretch of a bond to one of its atoms is too low, by up to about half where that atom is much the lighter. The layer is held still too, so the stretch of a heavy atom's bond to one of its light atoms can be several times too low. The layer serves as the surface. Its atoms stay near their places in the lowest arrangement found in which all touch the slab, and none of the slab's moves by over about 1.8 Å. Each energy is taken against that layer alone. Whatever the equation names is added to the whole layer. Whether such a layer would form, or last at a process's temperature, isn't tested here.", "the_layer_alone_in_rev-vdW-DF2": {"copies_by_their_bonds": {"B to 2 Ru": 10, "B to 3 Ru": 10, "B to 4 Ru": 4, "B to 6 Ru": 3, "B to 5 Ru": 3, "B to 1 Ru": 1, "B to 7 Ru": 1}, "contacts_of_bonding_length_between_copies": {"B–B": 46}, "copies_under_a_slab_atom": 3, "it_rebuilds_the_face": "It moves atoms of the slab by up to about 1.6 Å."}, "known_errors": ["Against 9 binding energies of H, O and small molecules on Ru, Rh and Ir, derived from measurements, the mean absolute error was 0.33 eV (29% of the mean size) in rev-vdW-DF2, 0.49 (43%) in r²SCAN+rVV10, 0.33 (29%) in optB88-vdW and 0.29 (25%) in RPBE. In rev-vdW-DF2, all of them were too strong. RPBE's error is mostly that of NH₃ and two alkanes, which it binds too weakly or not at all. In rev-vdW-DF2, 7 differences between them of over 0.2 eV (0.61 on average) were 25% off, and 100% had the right sign. So rev-vdW-DF2 missed our pass mark (0.2 eV and 25%, with differences under 50% off and 85% right in sign). Trends between faces are barely tested. No measured case had a halogen, a precursor or a large ligand, or was on Mo or a compound.", "That check is of clean faces. Among spectators only two values were checked, water's binding among O on Ru and CO's barrier to burning among O on Rh (with 0.44 of a layer, against the measured 0.5), and the mean absolute error was 0.18 eV (20% of the mean size) in rev-vdW-DF2, 0.33 (37%) in r²SCAN+rVV10, 0.18 (21%) in optB88-vdW and 0.27 (30%) in RPBE. These are too few for a pass.", "A lower arrangement may exist. A fragment that is no step's reactant has seldom had such a start.", "Of 161 random states and tops on covered faces, a search twice as long from another seed found one lower by over 0.1 eV for 29 (18%), by 1.12 eV at most, and only a higher one for 25. It found one for 1 of the 2 that had none.", "In 14 random cases with no spin in the narrower cells, VASP's r²SCAN+rVV10 gave the saddles' heights over their two ends within 0.008 eV of this program's on average (1.0% of their mean size), and 0.04 eV at worst."], "search": "The learned potential PET-MAD relaxed 112 starts, and then 96 changes to the lowest. Another learned potential relaxed the lowest again, with more starts. DFT relaxed 4 of the proposed structures.", "reaction": "CH3NC(CH3)NCH2(g) → CH3NC(CH3)NCH2*", "its_energy_eV": {"covered": {"rev-vdW-DF2": -5.23, "r²SCAN+rVV10": -5.33, "optB88-vdW": -5.15, "RPBE": -4.01, "range": "1.32 eV, 27% of their mean size (0.18 eV without RPBE)", "signs": "agree"}, "clean": {"rev-vdW-DF2": -3.74, "r²SCAN+rVV10": -4.12, "optB88-vdW": -3.71, "RPBE": -2.32}}, "rise_from_the_clean_face_eV": {"rev-vdW-DF2": -1.49, "r²SCAN+rVV10": -1.21, "optB88-vdW": -1.45, "RPBE": -1.69, "range": "0.48 eV, 33% of their mean size (0.28 eV without RPBE)", "signs": "agree"}, "in_rev-vdW-DF2": {"bonded": "C to 1 B; N to 1 B (×2)", "bonded_on_the_clean_face": "C to 1 Ru; N to 1 Ru (×2)", "bonds_to_the_slab_Å": {"C1–B(l)": [1.61], "N4–B(l)": [1.51], "N10–B(l)": [1.52]}, "own_bonds_Å": {"C1–N4": 1.48, "N4–C5": 1.34, "C5–C6": 1.49, "C5–N10": 1.35, "N10–C11": 1.46}, "bader_charge_e": -1.35, "bader_charges_e": {"C1": -0.22, "N4": -1.37, "C5": 1.0, "C6": 0.03, "N10": -1.36, "C11": 0.34}, "work_function_eV": {"the_layer_alone": 5.26, "with_it": 4.0}, "structure_Å": "C1 0.00 0.00 2.08; H2 -0.55 0.88 2.44; H3 -0.18 -0.83 2.78; N4 1.45 0.29 1.99; C5 2.36 0.22 2.97; C6 2.00 0.14 4.41; H7 2.24 -0.86 4.82; H8 0.93 0.32 4.56; H9 2.57 0.88 4.99; N10 3.64 0.21 2.55; C11 4.76 0.20 3.47; H12 5.67 -0.02 2.89; H13 4.64 -0.58 4.24; H14 4.90 1.18 3.96; B(l) -0.45 -0.40 0.58; B(l) 2.05 0.36 0.61; B(l) 3.77 0.23 1.03"}, "doubts": ["Some of these results are doubtful; see the notes after them."], "notes_on_the_results": {"doubts": ["CH3NC(CH3)NCH2* moves distant atoms of the slab or the layer by up to 0.75 Å, so its energy may include a change of the face itself."]}, "run_times": ["a search for a fragment's layers with the learned potential PET-MAD (112 atoms): 5,247 s on 16 vCPUs (AMD EPYC).", "anneals by molecular dynamics, and relaxations with a learned potential, and not DFT (112 atoms): 122 s on one shared H100.", "relaxations with a learned potential, and not DFT, 2 runs (112 to 126 atoms): 3 to 17 s each on one shared H100.", "rev-vdW-DF2 relaxation of a slab in our DFT code, 9 runs (112 to 126 atoms): 165 to 1,642 s each on 16 vCPUs (AMD EPYC, Intel Xeon).", "rev-vdW-DF2 single point on a slab in our DFT code, with a search for lower electronic states, 4 runs (112 to 126 atoms): 61 to 1,299 s each on 16 vCPUs (AMD EPYC, Intel Xeon).", "a search for a fragment's poses with the learned potential PET-MAD (126 atoms): 2,204 s on 16 vCPUs (Intel Xeon).", "r²SCAN+rVV10 single point on a slab in our DFT code, with a search for lower electronic states, 2 runs (112 to 126 atoms): 687 to 1,334 s each on 16 vCPUs (Intel Xeon).", "optB88-vdW single point on a slab in our DFT code, with a search for lower electronic states, 2 runs (112 to 126 atoms): 200 to 237 s each on 16 vCPUs (Intel Xeon).", "RPBE single point on a slab in our DFT code, with a search for lower electronic states, 2 runs (112 to 126 atoms): 88 to 108 s each on 16 vCPUs (AMD EPYC).", "rev-vdW-DF2 force constants of an adsorbate by finite differences in our DFT code, 3 runs (126 atoms): 866 to 2,536 s each on 16 vCPUs (AMD EPYC, Intel Xeon)."]}